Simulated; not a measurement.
{"film": "amorphous In–Ga–Zn oxide (In:Ga:Zn = 1:3:2)", "defect": "one H in an oxygen vacancy", "method": "Plane-wave PAW DFT in VASP 6.6.1, with the potentials In_d, Ga_d_GW, Zn, O and H, at 450 eV, in a periodic amorphous cell of about 72 metal atoms, made self-consistent at the one k-point (¼, ¼, ¼). Each run begins with a rough one in PBEsol, which in a charged cell gives a BRMIX warning, as it starts from neutral atoms. Every run is a single point at a structure that r²SCAN relaxed in our DFT code, in a cell that a learned potential had quenched. A defect's structure is a minimum from a search about one site. It needn't be the lowest there, nor its charge the stable one. The cell has one defect for about 100 O, and a uniform background cancels any charge. Its O are matched to the perfect film's by the least movement, which also names any vacant site, and a distance from the defect is from the nearest of that site and its H. r²SCAN and LAK are meta-GGAs, and HSE06 is a screened hybrid. A quadrupole coupling, as NMR sees it, is C_Q = eQV_zz/h, where V_zz is the largest principal value in size of the electric field gradient at the nucleus, with the atoms at rest and no spin. η is that tensor's asymmetry, from 0 to 1, and near 1 the sign of C_Q means little. Q is 2.85783 for ²H, −25.58 for ¹⁷O, 772 for ¹¹⁵In, 107 for ⁷¹Ga and 122 for ⁶⁷Zn, in mb (Pyykkö, Mol. Phys. 116, 1328, 2018), the last good to 8%. The cores are frozen, so their polarisation is left out. The atoms described are any H, any hydroxyl's O, the nearest metal to any H on metal and, where electrons are trapped, the nearby metal or pair of metals whose spheres gain most s electrons in r²SCAN. Beside an H, those must also match the metals that hold the electrons in our DFT code. If that leaves no O or no metal, the most changed one is added, which is that within 4 Å whose 1s level the defect moves most, up or down. In, Ga and Zn count as bonded to O within 2.65, 2.35 and 2.5 Å, and to H within 2.45, 2.2 and 2.25, and H to O within 1.3.", "film's_making": "The film is modelled by 8 cubic, periodic and stoichiometric cells of 168 atoms, with no surface and no hydrogen of their own. A learned potential cooled each from a melt, at 10 K/ps from 1,900 to 700 K, at no pressure. r²SCAN relaxed the cells to zero pressure, though a cube keeps a shear stress of about 1 GPa, and aged them: it put a vacancy (neutral, and +2) or a proton at each O, or a hydride beside each metal atom, relaxed, undid that and relaxed again, and kept any form that was over 0.04 eV lower with no O–O or metal–metal bond. A wider search can still find lower ones. A sputtered or ALD film isn't made so, and its structure may differ.", "known_errors": "Against PySCF's r²SCAN with all electrons in 11 small molecules, the gradients at In, Ga and Zn were on average 10 to 12% too small with the usual potentials, and 2 to 4% with semicore ones, which free the next s and p shells. With either they were about 4% too small at O, and 3% too large at H. In four cells of amorphous InGaZnO₄, semicore potentials raised In's by 10%, Ga's by 9% and Zn's by 4%. No value here is corrected for that. In five defects' cells with the usual potentials, a cutoff of 600 eV or four k-points moved an element's in r²SCAN by under 1% on average. No larger cell was tried, and no second code has repeated a film.", "lab_check": "Against seven measured couplings of Zn, Ga and O in crystalline oxides and hydroxides, r²SCAN's median miss was 20%, which misses our bar of 15%, LAK's 20% and HSE06's 18%. r²SCAN's were 20 to 26% too small at three Ga, 43% at the one Zn, and up to 17% too large at three O. With semicore potentials, which we tried afterwards, its median miss was 18%. We found none at In or H, or in a film.", "series": "Quadrupole couplings: single H atoms in oxygen vacancies in amorphous In–Ga–Zn oxide (In:Ga:Zn = 1:3:2)", "cell": {"name": "cell 2, site 142", "atoms_with_no_defect": "In12 Ga36 Zn24 O96", "side_Å": 12.81, "film's_density_g/cm³": 5.48}, "charge": "+1", "hydrogen_is": "H on metal", "metals_about_the_vacant_site_in_the_perfect_film": "InGa2", "atoms_within_4_Å_of_the_defect_or_described_below,_by_their_numbers_in_this_cell,_xyz_in_Å": "the vacant site: -0.06 -0.07 -0.37; H 167: 0.00 0.00 0.00; Ga 22: 1.63 0.51 0.12; Ga 42: -1.10 -0.79 1.10; O 75: -2.39 -1.17 -0.14; O 155: 2.40 -0.69 -1.00; O 81: 1.80 0.49 1.93; O 98: -1.36 0.60 2.26; In 11: -0.42 -0.26 -3.05; O 105: 0.27 3.07 0.09; O 79: -0.66 -2.28 1.99; O 136: 0.65 1.55 -2.96; O 109: -2.27 0.85 -2.44; O 143: 2.64 1.85 -0.66; In 8: -1.25 2.68 1.51; Zn 67: -1.91 -2.62 -1.58; O 89: 1.19 -1.57 -3.25; In 1: -3.52 0.59 -0.66; O 90: 1.87 -2.92 0.79; O 141: -0.40 -3.70 -0.73; Zn 56: 0.36 0.84 3.59; Ga 12: 2.90 -2.39 -0.64; Ga 16: 0.18 -3.64 1.08; O 159: -3.02 2.24 0.61; Zn 68: 1.85 2.84 -2.07; Zn 70: 1.84 3.08 1.54; O 128: -1.92 -1.73 -3.40; O 139: 0.40 2.67 2.93", "nuclei": [{"nucleus": "²H of atom 167", "is": "an H on metal", "neighbours_(and_how_many_O_each_metal_has)": "Ga at 1.72 Å (3 O), Ga at 1.74 Å (3 O); nearest O at 2.66 and 2.68 Å", "C_Q_MHz": {"r²SCAN": 0.07, "LAK": 0.073, "HSE06": 0.073}, "η": {"r²SCAN": 0.27, "LAK": 0.27, "HSE06": 0.27}}, {"nucleus": "¹⁷O of atom 155", "is": "the most changed O within 4 Å", "neighbours_(and_how_many_O_each_metal_has)": "Ga at 1.80 Å (4 O), Ga at 1.82 Å (3 O), In at 2.16 Å (6 O)", "from_the_defect_Å": 2.61, "in_the_perfect_film": "Ga at 1.79 Å (4 O), Ga at 1.83 Å (4 O), In at 2.12 Å (6 O)", "moved_from_there_Å": 0.26, "in_the_perfect_film_in_r²SCAN": {"C_Q_MHz": 5.04, "η": 0.43}, "C_Q_MHz": {"r²SCAN": 4.79, "LAK": 4.5, "HSE06": 5.03}, "η": {"r²SCAN": 0.54, "LAK": 0.54, "HSE06": 0.53}}, {"nucleus": "⁷¹Ga of atom 22", "is": "the nearest metal to an H on metal", "neighbours": "O at 1.81, 1.82 and 1.84 Å; H at 1.72 Å; nearest metal Zn at 2.94 Å", "from_the_defect_Å": 1.72, "in_the_perfect_film": "O at 1.83, 1.83, 1.85 and 1.86 Å; nearest metal Zn at 2.95 Å", "moved_from_there_Å": 0.08, "in_the_perfect_film_in_r²SCAN": {"C_Q_MHz": 19.5, "η": 0.19}, "C_Q_MHz": {"r²SCAN": 26.6, "LAK": 26.7, "HSE06": 27.9}, "η": {"r²SCAN": 0.68, "LAK": 0.67, "HSE06": 0.68}}], "other_atoms_within_4_Å": {"columns": "the atom (and its neighbours), its distance from the defect in Å, C_Q in MHz in the perfect film in r²SCAN, the same here in r²SCAN, LAK and HSE06, and η here in r²SCAN", "rows": ["Ga 42 (3 O and 1 H, was 4 O) 1.74 13.2 27.2 27.2 28.6 0.14", "O 75 (InGaZn2) 2.59 1.81 2.39 2.25 2.50 0.81", "O 81 (Ga2Zn) 2.68 4.45 4.41 4.17 4.57 0.78", "O 98 (InGa2Zn) 2.70 -3.23 -3.59 -3.44 -3.70 0.78", "In 11 (5 O) 2.71 239 422 417 446 0.20", "O 105 (InGaZn) 3.08 4.90 4.52 4.30 4.69 0.69", "O 79 (InGa2) 3.10 6.05 6.11 5.69 6.34 0.33", "O 136 (InGaZn) 3.14 5.32 5.62 5.27 5.82 0.19", "O 109 (In3Zn) 3.17 -2.17 -2.91 -2.71 -3.07 0.52", "O 143 (InGaZn) 3.29 -2.56 -3.00 -2.91 -3.10 0.24", "In 8 (5 O) 3.32 -226 -236 -234 -250 0.59", "Zn 67 (4 O) 3.38 15.8 17.6 17.9 18.0 0.51", "O 89 (InZn2) 3.47 6.01 6.14 5.90 6.30 0.52", "In 1 (6 O) 3.54 117 94 92 99 0.22", "O 90 (Ga3) 3.56 5.20 5.03 4.65 5.27 0.15", "O 141 (Ga2Zn) 3.66 5.44 5.53 5.22 5.70 0.14", "Zn 56 (5 O) 3.70 -29.6 -30.8 -31.3 -32.0 0.80", "Ga 12 (4 O) 3.77 15.2 14.3 14.4 14.7 0.25", "Ga 16 (4 O) 3.80 -14.8 -14.0 -14.0 -14.7 0.54", "O 159 (In2Ga) 3.81 5.86 5.89 5.49 6.13 0.36", "Zn 68 (4 O) 3.87 -27.8 -28.1 -28.2 -29.3 0.36", "Zn 70 (4 O) 3.90 -20.3 -20.0 -20.5 -20.7 0.29", "O 128 (In2GaZn) 3.92 -3.17 -2.58 -2.50 -2.57 0.54", "O 139 (InGaZn2) 3.98 -1.38 -1.33 -1.25 -1.36 0.57"]}, "run_times": ["r²SCAN ground state, with core levels and field gradients, in VASP, 2 runs (168 atoms): 529 to 660 s each on 16 vCPUs (AMD EPYC).", "LAK ground state, with core levels and field gradients, in VASP (168 atoms): 599 s on 16 vCPUs (AMD EPYC).", "HSE06 ground state, with core levels and field gradients, in VASP (168 atoms): 3,249 s on 16 vCPUs (AMD EPYC)."]}